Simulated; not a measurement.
{"formula": "La2TaS6", "space_group": "P2_1/c", "property": "orbital make-up of the electronic states", "method": {"name": "r²SCAN, with Löwdin's projections of the states", "program": "our DFT code", "known_error": "In our tests on 61 crystals, our DFT code and VASP agreed within 0.05 eV on a centre and 1 point on a share nine times in ten, but another choice of orbitals often changes a share by 10 to 60% of itself, and typically moves a centre by 0.1 eV, or by 0.3 for an early metal's d and 0.7 for a metal's p."}, "notes": ["Our DFT code projects the states on free atoms' orbitals, made orthogonal by Löwdin's method, and our own script averages over energy, so counts and shares are approximate.", "A shell's centre is the mean energy of the middle 80% of its filled states, over all its element's atoms, and its marks are the means around their 10% and 90% points. Its count includes its share of the bonds, so a formally empty shell has one too.", "Energies are from the Fermi level, and states are counted down to −12 eV, or −17 for La 5d, Ta 5d and S 3p. A shell may have gaps between its marks, so its centre is a mean and needn't be a level. Weight in a distant band can pull a mark far out, and the centre too.", "Densities of states are of both spins, and are converged to about 5%, except beside narrow peaks and in dips. Those at the Fermi level are averaged over about 0.1 eV, so beside a steep edge they take in its tail.", "The rest of the states lies in shells that aren't named, such as most elements' outer s, or in no orbital, as between the atoms. Most metals' empty p shells aren't projected on, so their neighbours' counts and shares take in part of that weight.", "The d shell of La is wide enough to take in part of the neighbours' states, so its weight in the filled states and at the Fermi level can be too high.", "The f shell of La is empty in the free atom, so its count is mixed in from other states, and its weight in the filled states and at the Fermi level depends much on the projection.", "These states are calculated without spin–orbit coupling, which would split Ta 5d."], "structure": {"cell": {"a": 6.122, "b": 7.596, "c": 10.731, "beta": 122.4}, "sites": [["La", "4e", 0.2918, 0.1097, 0.7417], ["Ta", "2a", 0, 0, 0], ["S", "4e", 0.1667, 0.0253, 0.2611], ["S", "4e", 0.2044, 0.7096, 0.0488], ["S", "4e", 0.3816, 0.1611, 0.0468]], "relaxed_in": "r²SCAN", "starting_structure": "a calculated one from the Alexandria database"}, "values": {"filled_shells": {"La 5d": {"electrons_per_atom": 1.7, "centre_eV": null, "lower_mark_eV": null, "upper_mark_eV": -0.9}, "La 4f": {"electrons_per_atom": 0.2, "centre_eV": -1.44, "lower_mark_eV": -5.0, "upper_mark_eV": -0.3}, "Ta 5d": {"electrons_per_atom": 3.5, "centre_eV": null, "lower_mark_eV": null, "upper_mark_eV": -1.8}, "S 3p": {"electrons_per_atom": 4.6, "centre_eV": -2.07, "lower_mark_eV": -3.9, "upper_mark_eV": -0.4}}, "states_at_the_fermi_level_per_eV_per_atom": 0.48, "mean_states_per_eV_per_atom_in_ranges_from_the_fermi_level": {"−1.5 to 0 eV": 0.95, "−0.3 to 0 eV": 0.85, "0 to 0.3 eV": 0.32, "0 to 1.5 eV": 0.074}, "shares_at_the_fermi_level_percent": {"S 3p": 91, "La 5d": 3, "La 4f": 2, "Ta 5d": 2, "the rest": 3}, "states_at_the_fermi_level_per_eV_per_atom_of_its_element": {"La 5d": 0.054, "La 4f": 0.042, "Ta 5d": 0.079, "S 3p": 0.65}}, "ground_state": {"method": "r²SCAN", "program": "our DFT code", "energy_above_hull_meV_per_atom": 78, "magnetic_order": "none"}, "notes_on_the_results": {"notes": ["Part of La 5d lies far down, among the s bands, which pull its lower mark down to −11.8 eV, and can pull its centre too, which comes out at −3.61 eV, so neither is given as a value.", "Part of Ta 5d lies far down, among the s bands, which pull its lower mark down to −10.4 eV, and can pull its centre too, which comes out at −3.71 eV, so neither is given as a value.", "Within 1.5 eV of the Fermi level the density of states, per eV and atom and averaged over about 0.1 eV, is highest (1.21) at −1.10 eV. It stays above half of that from −1.58 to −0.03 eV, which reaches beyond those 1.5 eV. Unaveraged, it is under 0.002, as in a gap or a very light band, from about +0.53 to +1.63 eV."]}, "run_times": {"this_property": ["Our DFT code, r²SCAN single point with density of states (18 atoms, 120 k-points, 792-point k-mesh for the density of states): 1.9 min on 16 vCPUs (Intel Xeon)."]}}